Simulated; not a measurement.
{"formula": "Pt4Cu7", "space_group": "P1", "property": "Bader charges", "method": {"name": "r²SCAN, with Bader's analysis of the density", "program": "our DFT code", "known_error": "In our tests on over 100 crystals, our DFT code's and VASP's mean charges of an element differed by 0.01 e in the median, and by about 0.3 e at most, in perchlorates, where our DFT code's match a calculation with all the electrons."}, "notes": ["Sites are numbered by element in the order of the structure's list, and are given only where an element's atoms differ by 0.05 e or more.", "A Bader charge is not an oxidation state: in a salt it's usually smaller, and in an alloy it also counts how the atoms share the space.", "Our own script averages the atoms' charges, and gives any maximum of the density on a bond between two like atoms of a non-metal or metalloid to those atoms.", "Electrons between the atoms, as in an electride, count as an atom's unless the density has a maximum there.", "The values leave out spin–orbit coupling."], "structure": {"cell": {"a": 4.562, "b": 4.59, "c": 6.995, "alpha": 89.48, "beta": 83.83, "gamma": 79.97}, "sites": [["Pt", "1a", 0, 0, 0], ["Pt", "1a", 0.089, 0.8118, 0.633], ["Pt", "1a", 0.3683, 0.2649, 0.5366], ["Pt", "1a", 0.6438, 0.7171, 0.4326], ["Cu", "1a", 0.1876, 0.6242, 0.2572], ["Cu", "1a", 0.2785, 0.4492, 0.9066], ["Cu", "1a", 0.4561, 0.0927, 0.1685], ["Cu", "1a", 0.5468, 0.9023, 0.817], ["Cu", "1a", 0.7256, 0.5403, 0.0779], ["Cu", "1a", 0.8147, 0.3616, 0.7258], ["Cu", "1a", 0.9158, 0.1761, 0.3514]], "relaxed_in": "r²SCAN", "starting_structure": "a calculated one from the Alexandria database"}, "values": {"mean_charges_e": {"Pt": -0.45, "Cu": 0.26}, "charges_of_unlike_sites_e": {"Pt1": -0.63, "Pt2": -0.35, "Pt3": -0.39, "Pt4": -0.42, "Cu1": 0.26, "Cu2": 0.22, "Cu3": 0.24, "Cu4": 0.28, "Cu5": 0.2, "Cu6": 0.29, "Cu7": 0.3}, "mean_basin_volumes_Å3": {"Pt": 16.9, "Cu": 10.9}}, "ground_state": {"method": "r²SCAN", "program": "our DFT code", "energy_above_hull_meV_per_atom": 41, "magnetic_order": "none"}, "run_times": {"this_property": ["Our DFT code, r²SCAN single point with Bader charges (11 atoms, 672 k-points): 2.0 min on 16 vCPUs (Intel Xeon)."]}}